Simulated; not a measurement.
{"material": "A free film of antipolar orthorhombic (Pbca) Hf0.5Zr0.5O2 with (210) faces, 8 layers of cations thick, at its crystal's own lattice, bare", "series": ["A free film of Hf0.5Zr0.5O2, about 1.5 nm thick, at its crystal's own lattice, bare. What changes is the phase and its face.", "A free film of a compound in the phase antipolar orthorhombic (Pbca) with (210) faces, 8 layers of cations thick, at its crystal's own lattice, bare. What changes is the compound.", "A free film of Hf0.5Zr0.5O2 with faces that come from the fluorite cube's {110}, 8 layers of cations thick, at its crystal's own lattice, bare. What changes is the phase and its face.", "A free film of antipolar orthorhombic (Pbca) Hf0.5Zr0.5O2 with (210) faces, at its crystal's own lattice, bare. What changes is the thickness.", "A free film of antipolar orthorhombic (Pbca) Hf0.5Zr0.5O2 with (210) faces, 8 layers of cations thick, at its crystal's own lattice, with both faces ended alike. What changes is the ending."], "method": "Plane-wave PAW DFT in VASP 6.6.1, with static nuclei and a 600 eV cutoff, on a neutral periodic film of Zr16Hf16O64 with 14 Å of vacuum and a dipole correction. It was cut from the crystal's r²SCAN+rVV10 structure (indexed on a cell of 10.024, 5.238 and 5.063 Å at 90.0°, 90.0° and 90.0°), with a face of 5.063 × 14.499 Å at 90.0°. Hf and Zr fill alternate planes, which cross the film. Energies are on a 2×1 k-mesh that is shifted off Γ. Levels are on a 2×2 one with Γ, which can miss a band's edge, and so are HSE06's energies, as differences from r²SCAN+rVV10's. One-shot HSE06 is HSE06's energy and levels on r²SCAN+rVV10's orbitals, without self-consistency. There is no vibrational energy, substrate or electrode. The learned potential PET-MAD, with an electrostatic term of ours, relaxed 714 arrangements of a face on 1 cut between the layers of cations, with the inside held, and then 24 whole films. It also relaxed 4 starts made from the forms that like films take at another thickness or strain, in a smaller cell or in a like compound, or from its own with Hf and Zr exchanged. With steps from PET-MAD, r²SCAN+rVV10 relaxed 1 structure. No larger cell was searched, and no other phase unless this film or a like one fell into it. Every atom was free, with no symmetry. The other functionals' values are single points on that structure and on its crystal's. By our own marks, a film keeps its phase if at most a twentieth of its middle layers' bonds break, as few are new, and as vectors they lie within 0.35 Å of the crystal's on average. A bond that moves by over 1.2 Å counts as broken.", "known_errors": ["r²SCAN+rVV10's bare surface energies, as means over Wulff shapes, against 17 measured on oxides, nearly all by calorimetry on powders: 28% off on average (our mark is 25%), and 7 are too large in size; the changes between them are 79% off (mark 50%), and 37 of 49 go the right way. This missed our marks. The measurements disagree too: monoclinic ZrO2 has 3.45 J/m² by its heat of solution (Radha et al., 2009), and 1.93 by that of adsorbing water (Drazin and Castro, 2015).", "r²SCAN+rVV10's shifts of the outer atoms, against 18 from diffraction on TiO2, Al2O3, MgO and ZnO: 64% off on average (our mark is 40%), and 12 are too large in size; 16 of 18 have the right sign. This missed our marks.", "The crystals' ionisation energies in HSE06, one-shot or self-consistent, against 9 from photoemission on oxides and GaN: 7% off on average (our mark is 10%), and 3 are too large in size; the changes between them are 71% off (mark 50%), and 24 of 27 go the right way. This missed our marks.", "A search with twice the effort, from another seed, found a lower form, by over 0.02 J/m², in 0 of 40 bare films that keep their phase. The largest gain was 0.00 J/m², or 0% of their mean surface energy.", "The records give the forms so found, but a film with no such start may have missed as much.", "In PBEsol, Quantum ESPRESSO's energies for each area differ from VASP's by 1.1% on average, in 82 of our bare films.", "On average over the 306 of our bare Hf0.5Zr0.5O2 films that had both, one-shot HSE06 differs from self-consistent HSE06 by 0.2% in the energy for each area, +0.05 eV (+0.6%) in the ionisation energy and +0.13 eV (+2.4%) in the gap."], "thickness_at_the_crystal's_density_nm": 1.45, "r²SCAN+rVV10_phase": "Of the 156 bonds that its middle has as cut, it has broken 0, and it has made 0 new. As vectors they lie 0.09 Å from the crystal's. The coordination there is 6.9. So it keeps its phase.", "energies": {"about": "The film's energy over that of its crystal, for the area of its two faces, so it's their mean.", "surface_energy_J_per_m2": {"r²SCAN+rVV10": 1.964, "r²SCAN": 1.717, "PBEsol": 1.582, "LDA": 1.778, "one-shot HSE06": 1.577, "spread_as_percent_of_the_main_value": 20}, "the_compound's_usual_phase": "monoclinic (P2₁/c)", "the_film's_energy_over_that_phase's_crystal_meV_per_cation": {"r²SCAN+rVV10": 584.5, "r²SCAN": 533.1, "PBEsol": 494.2, "LDA": 536.5, "one-shot HSE06": 506.8}, "its_own_crystal's_part_of_that_meV_per_cation": {"r²SCAN+rVV10": 22.0, "r²SCAN": 41.3, "PBEsol": 41.1, "LDA": 27.2, "one-shot HSE06": 55.1}}, "r²SCAN+rVV10_stress": {"about": "The film's stress beyond its crystal's, as the mean of its two faces. It's positive where a face would shrink, and x is along the cell's first axis.", "surface_stress_N_per_m": {"xx": -2.78, "yy": 0.69, "xy": 0.0}}, "levels_eV": {"the_top's_vacuum_over_the_bottom's": {"r²SCAN+rVV10": -0.11, "r²SCAN": -0.11, "PBEsol": -0.1, "LDA": -0.09}, "about_the_edges": "Against the vacuum beside each face. The film's own edges are its last filled and first empty levels, wherever in the film they lie. The crystal's edges are those of the bulk, placed by the mean potential at the middle layers' cations, so they leave out surface states and confinement.", "the_film's_own_edges": {"r²SCAN+rVV10": {"top": {"ionisation_energy": 5.79, "electron_affinity": 1.81}, "bottom": {"ionisation_energy": 5.89, "electron_affinity": 1.92}, "gap": 3.97}, "one-shot HSE06": {"top": {"ionisation_energy": 6.53, "electron_affinity": 1.34}, "bottom": {"ionisation_energy": 6.64, "electron_affinity": 1.45}, "gap": 5.19}}, "the_crystal's_edges": {"r²SCAN+rVV10": {"top": {"ionisation_energy": 6.26, "electron_affinity": 1.71}, "bottom": {"ionisation_energy": 6.37, "electron_affinity": 1.82}, "gap": 4.55}, "one-shot HSE06": {"top": {"ionisation_energy": 7.02, "electron_affinity": 1.23}, "bottom": {"ionisation_energy": 7.12, "electron_affinity": 1.34}, "gap": 5.79}}}, "r²SCAN+rVV10_structure": {"about": "Coordinations are Hoppe's effective ones, with their weighted bond lengths. An anion's charge is Bader's, with its hydrogens'. A face's anions are those down to 1.2 Å under its outer layer of cations.", "space_group_within_0.05_A": "Pc", "its_cut_leaves_two_like_faces": true, "the_crystal": {"coordination": 6.9, "bond_A": 2.141, "bader_charge_e": 2.67, "anions": ["8 O on 3 cations at 2.11 Å, -1.33 e", "8 O on 4 cations at 2.18 Å, -1.34 e"]}, "layers_of_cations_from_the_top": {"coordination": [5.3, 6.7, 6.9, 6.8, 6.8, 6.9, 6.7, 5.3], "bond_A": [2.069, 2.137, 2.136, 2.141, 2.141, 2.137, 2.136, 2.069], "bader_charge_e": [2.58, 2.65, 2.67, 2.67, 2.67, 2.67, 2.66, 2.58]}, "spacings_between_them_A": [1.283, 2.234, 1.474, 2.124, 1.475, 2.236, 1.282], "their_changes_from_the_crystal's_percent": [-17.8, 8.4, -5.5, 3.0, -5.4, 8.5, -17.9], "each_face's_anions_and_any_foreign_ones_inside": {"top": ["2 O on 2 cations at 2.00 Å, -1.25 e", "8 O on 3 cations at 2.11 Å, -1.31 e"], "bottom": ["2 O on 2 cations at 1.99 Å, -1.26 e", "8 O on 3 cations at 2.11 Å, -1.31 e"]}, "cell_A": [[5.063, 0.0, 0.0], [0.0, 14.499, 0.0], [0.0, 0.0, 27.0]], "fractional_positions": {"O": "0.0059 0.3492 0.7402; 0.4946 0.8492 0.7402; 0.3980 0.0441 0.7394; 0.1025 0.5441 0.7394; 0.9785 0.8628 0.7375; 0.5220 0.3628 0.7375; 0.6044 0.6117 0.7211; 0.8960 0.1117 0.7211; 0.1095 0.7167 0.6949; 0.3910 0.2167 0.6949; 0.9953 0.9688 0.6624; 0.5051 0.4688 0.6624; 0.6083 0.7732 0.6593; 0.8921 0.2732 0.6593; 0.5005 0.9647 0.6587; 0.9999 0.4647 0.6587; 0.0027 0.6135 0.6093; 0.4977 0.1135 0.6093; 0.1244 0.8079 0.6077; 0.3759 0.3079 0.6077; 0.5036 0.6210 0.6048; 0.9968 0.1210 0.6048; 0.6317 0.8704 0.5725; 0.8686 0.3704 0.5725; 0.1243 0.9753 0.5606; 0.3762 0.4753 0.5606; 0.5047 0.7227 0.5277; 0.9957 0.2227 0.5277; 0.8759 0.5406 0.5277; 0.6245 0.0406 0.5277; 0.0063 0.7292 0.5252; 0.4941 0.2292 0.5252; 0.9978 0.8768 0.4741; 0.5026 0.3768 0.4741; 0.3681 0.5659 0.4729; 0.1324 0.0659 0.4729; 0.4990 0.8830 0.4715; 0.0014 0.3830 0.4715; 0.8684 0.6327 0.4395; 0.6321 0.1327 0.4395; 0.3751 0.7377 0.4271; 0.1253 0.2377 0.4271; 0.5020 0.9848 0.3945; 0.9984 0.4848 0.3945; 0.8813 0.7992 0.3929; 0.6191 0.2992 0.3928; 0.4976 0.4923 0.3901; 0.0029 0.9923 0.3901; 0.4957 0.6412 0.3408; 0.0048 0.1412 0.3408; 0.3822 0.8343 0.3405; 0.1182 0.3344 0.3405; 0.9995 0.6370 0.3374; 0.5010 0.1370 0.3374; 0.8849 0.8908 0.3048; 0.6156 0.3909 0.3048; 0.0947 0.4974 0.2797; 0.4058 0.9974 0.2797; 0.4841 0.2429 0.2623; 0.0164 0.7429 0.2623; 0.9111 0.0600 0.2605; 0.5895 0.5600 0.2605; 0.4971 0.7568 0.2598; 0.0034 0.2568 0.2598", "Hf": "0.7458 0.7446 0.7246; 0.7546 0.2446 0.7246; 0.2415 0.8510 0.6783; 0.2589 0.3510 0.6783; 0.7452 0.4970 0.5971; 0.7552 0.9970 0.5971; 0.2487 0.6084 0.5419; 0.2517 0.1084 0.5419; 0.7460 0.7589 0.4631; 0.7544 0.2589 0.4631; 0.2434 0.8725 0.4089; 0.2571 0.3725 0.4089; 0.7527 0.0195 0.3248; 0.7478 0.5195 0.3248; 0.2700 0.6332 0.2773; 0.2304 0.1332 0.2773", "Zr": "0.7746 0.4736 0.7238; 0.7259 0.9735 0.7238; 0.2492 0.0882 0.6750; 0.2512 0.5882 0.6750; 0.7582 0.7348 0.5908; 0.7422 0.2348 0.5908; 0.2547 0.8496 0.5368; 0.2457 0.3496 0.5368; 0.7524 0.9989 0.4583; 0.7481 0.4989 0.4583; 0.2430 0.6110 0.4032; 0.2574 0.1110 0.4032; 0.7568 0.7565 0.3218; 0.7437 0.2565 0.3218; 0.2510 0.8641 0.2742; 0.2494 0.3640 0.2742"}}, "run_times": ["a crystal's r²SCAN+rVV10 relaxation in VASP, with steps from PET-MAD, 2 runs (12 to 24 atoms): 255 to 538 s each on 16 vCPUs (AMD EPYC).", "a search of the faces with the learned potential PET-MAD, 2 runs (96 atoms): 440 to 1,166 s each on 16 vCPUs (AMD EPYC).", "a film's r²SCAN+rVV10 relaxation in VASP, with steps from PET-MAD (96 atoms): 972 s on 32 vCPUs (AMD EPYC).", "relaxations with the learned potential PET-MAD (96 atoms): 58 s on 8 vCPUs (Intel Xeon).", "a film's single points in VASP, in r²SCAN+rVV10, r²SCAN, PBEsol and the LDA, with Bader's charges by critic2 (96 atoms): 1,832 s on 32 vCPUs (AMD EPYC).", "a film's one-shot HSE06 single point in VASP, after one in r²SCAN+rVV10 (96 atoms): 2,914 s on 32 vCPUs (AMD EPYC).", "a crystal's single points in VASP, in r²SCAN+rVV10, r²SCAN, PBEsol and the LDA, with Bader's charges by critic2, 3 runs (12 to 24 atoms): 291 to 362 s each on 16 vCPUs (AMD EPYC, Intel Xeon).", "a crystal's one-shot HSE06 single point in VASP, after one in r²SCAN+rVV10, 2 runs (24 atoms): 251 to 497 s each on 16 vCPUs (AMD EPYC, Intel Xeon).", "a crystal's one-shot HSE06 single point in VASP, after one in r²SCAN+rVV10 (12 atoms): 210 s on 8 vCPUs (AMD EPYC)."]}